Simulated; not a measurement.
{"formula": "YIn2SnSe4", "space_group": "P2/m", "property": "orbital make-up of the electronic states", "method": {"name": "r²SCAN+rVV10, with Löwdin's projections of the states", "program": "our DFT code", "known_error": "In our tests on 61 crystals, our DFT code and VASP agreed within 0.05 eV on a centre and 1 point on a share nine times in ten, but another choice of orbitals often changes a share by 10 to 60% of itself, and typically moves a centre by 0.1 eV, or by 0.3 for an early metal's d and 0.7 for a metal's p."}, "notes": ["Our DFT code projects the states on free atoms' orbitals, made orthogonal by Löwdin's method, and our own script averages over energy, so counts and shares are approximate.", "A shell's centre is the mean energy of the middle 80% of its filled states, over all its element's atoms, and its marks are the means around their 10% and 90% points. Its count includes its share of the bonds, so a formally empty shell has one too.", "Energies are from the Fermi level, and states are counted down to −17 eV. A shell may have gaps between its marks, so its centre is a mean and needn't be a level. Weight in a distant band can pull a mark far out, and the centre too.", "Densities of states are of both spins, and are converged to about 5%, except beside narrow peaks and in dips. Those at the Fermi level are averaged over about 0.1 eV, so beside a steep edge they take in its tail.", "The rest of the states lies in shells that aren't named, such as most elements' outer s, or in no orbital, as between the atoms. Most metals' empty p shells aren't projected on, so their neighbours' counts and shares take in part of that weight.", "The d shell of Y is wide enough to take in part of the neighbours' states, so its weight in the filled states and at the Fermi level can be too high.", "These states are calculated without spin–orbit coupling, which would split In 5p, Se 4p and Sn 5p."], "structure": {"cell": {"a": 7.409, "b": 4.096, "c": 7.469, "beta": 108.43}, "sites": [["Y", "1a", 0, 0, 0], ["In", "1f", 0, 0.5, 0.5], ["In", "1g", 0.5, 0, 0.5], ["Sn", "1e", 0.5, 0.5, 0], ["Se", "2m", 0.2365, 0, 0.7578], ["Se", "2n", 0.2282, 0.5, 0.227]], "relaxed_in": "r²SCAN+rVV10", "starting_structure": "a calculated one from the Alexandria database"}, "values": {"filled_shells": {"Y 4d": {"electrons_per_atom": 1.8, "centre_eV": null, "lower_mark_eV": null, "upper_mark_eV": -0.6}, "In 5s": {"electrons_per_atom": 1.7, "centre_eV": -3.54, "lower_mark_eV": -6.5, "upper_mark_eV": -0.3}, "In 5p": {"electrons_per_atom": 1.2, "centre_eV": null, "lower_mark_eV": null, "upper_mark_eV": -2.0}, "Sn 5s": {"electrons_per_atom": 1.9, "centre_eV": -6.08, "lower_mark_eV": -8.5, "upper_mark_eV": -1.1}, "Sn 5p": {"electrons_per_atom": 1.7, "centre_eV": null, "lower_mark_eV": null, "upper_mark_eV": -1.0}, "Se 4p": {"electrons_per_atom": 4.6, "centre_eV": -3.16, "lower_mark_eV": -5.5, "upper_mark_eV": -1.4}}, "states_at_the_fermi_level_per_eV_per_atom": 0.3, "mean_states_per_eV_per_atom_in_ranges_from_the_fermi_level": {"−1.5 to 0 eV": 0.35, "−0.3 to 0 eV": 0.39, "0 to 0.3 eV": 0.24, "0 to 1.5 eV": 0.1}, "shares_at_the_fermi_level_percent": {"Se 4p": 34, "In 5s": 33, "Y 4d": 11, "Sn 5p": 11, "Sn 5s": 4, "In 5p": 3, "the rest": 5}, "states_at_the_fermi_level_per_eV_per_atom_of_its_element": {"Y 4d": 0.26, "In 5s": 0.39, "In 5p": 0.036, "Sn 5s": 0.1, "Sn 5p": 0.26, "Se 4p": 0.2}}, "ground_state": {"method": "r²SCAN+rVV10", "program": "our DFT code", "energy_above_hull_meV_per_atom": 126, "magnetic_order": "none"}, "notes_on_the_results": {"notes": ["Part of Y 4d lies far down, among the s bands, which pull its lower mark down to −12.0 eV, and can pull its centre too, which comes out at −3.84 eV, so neither is given as a value.", "Part of In 5p lies far down, among the s bands, which pull its lower mark down to −13.4 eV, and can pull its centre too, which comes out at −5.48 eV, so neither is given as a value.", "Part of Sn 5p lies far down, among the s bands, which pull its lower mark down to −11.8 eV, and can pull its centre too, which comes out at −4.22 eV, so neither is given as a value.", "Within 1.5 eV of the Fermi level the density of states, per eV and atom and averaged over about 0.1 eV, is highest (0.61) at −0.70 eV. It stays above half of that from −0.97 to +0.03 eV. Within 1.5 eV of the Fermi level it is lowest (0.015) at +0.95 eV."]}, "run_times": {"this_property": ["Our DFT code, r²SCAN+rVV10 single point with density of states (8 atoms, 225 k-points, 1,600-point k-mesh for the density of states): 26 s on 16 vCPUs (AMD EPYC)."]}}